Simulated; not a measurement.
{"reaction": "NiI2 + H2 → NiHI + HI", "what": "Exchange of I in nickel diiodide with H2, in the gas", "about": "Each species is calculated as one uncharged molecule in vacuum, in its lowest form found, whatever its form in a real solid, liquid or vapour. Molecules are chosen to fill series, and some have never been made.", "series": ["Exchange of X in NiX2 with H2, in the gas", "Exchange of I in NiI2 with a co-reactant, in the gas"], "method": {"program": "The DFT code, in Gaussian basis sets, with all electrons and scalar relativity (X2C).", "structures": "Shapes, conformers and spins were searched with the learned potential OrbMol-v2. The lowest few of each spin were then relaxed in PBE0-D3(BJ), which also gave the harmonic vibrations. That used x2c-TZVPPall on C and H, and the energies' basis on other atoms.", "energies": "Single points on those structures, each with a search for lower electronic states, in x2c-TZVPPall (quadruple zeta from K on) with added diffuse functions, and with no counterpoise correction. Open shells are unrestricted, and so is a singlet where that lowers it. Each species has the spin that is lowest in ωB97M-V, which is the main method. ωB97M(2) is a double hybrid. Its second-order term can fail badly for a partly filled d shell, above all in the first row.", "CCSD(T)": "On restricted Hartree–Fock orbitals, in x2c-TZVPPall, plus MP2's change on going to x2c-QZVPPall with added diffuse functions. Hf to Hg instead have cc-pwCVTZ-PP and cc-pwCVQZ-PP, with core potentials. The valence is correlated, with any shells just under it, and the rest is frozen. It isn't extrapolated to a complete basis. Where CCSD(T)'s reference wasn't Hartree–Fock's lowest determinant, both runs of MP2 kept that reference, by maximum overlap. ", "thermal_terms": "An ideal gas at 1 bar, of rigid rotors with PBE0-D3(BJ)'s unscaled harmonic vibrations. The entropy of modes under about 100 cm⁻¹ is damped by Grimme's formula. Only one conformer counts, so entropies and free energies of floppy molecules are rough. All the methods share these terms, and the spin–orbit shift.", "charges_and_bond_orders": "Intrinsic charges and spin populations come from the DFT code's own form of intrinsic atomic orbitals, and bond orders are Wiberg–Mayer indices in similar orbitals.", "spin_orbit_coupling": "Its shift is that of self-consistent two-component PBE0, in a triple-zeta basis with spin–orbit core potentials on heavy atoms. A light degenerate radical has its first-order lowering instead, and a free F, Cl or Br atom has its hydride's shift plus that lowering (an atom's from the DFT code's built-in PBE atom)."}, "check_against_measurements": "This reaction counts as unchecked, as the check had too few cases like it. On 30 measured exchange enthalpies (nearly all the mean, per ligand, of replacing all of a centre's halides, methyls or hydrides with HF or water), ωB97M-V is off by a mean of 5 kJ/mol (11%), and passes the marks that were set beforehand.", "check_of_the_search": "Of 139 random reactions that were searched again, with 2.5 times the effort and other random starts, 0 of 263 species and 2 of 32 saddles came out over 4 kJ/mol lower. The largest fall in a barrier was 41 kJ/mol (13%). The reaction enthalpies moved by a mean of 0.1 kJ/mol (0.04%). That leaves out 1 whose repeat hadn't ended.", "doubts": ["Some of these results are doubtful; see the notes after them."], "products_less_reactants": {"enthalpy_at_298_K_kJ_per_mol": {"ωB97M-V": 147.5, "PBE0-D3(BJ)": 156.3, "r²SCAN-D4": 170.7, "ωB97M(2)": 165.7, "CCSD(T)": 157.9}, "agreement": "The 5 values agree on its sign. They span 23 kJ/mol, or 16% of ωB97M-V's.", "its_parts_kJ_per_mol": {"ωB97M-V electronic energy": 150.7, "spin–orbit shift": 2.1, "PBE0-D3(BJ) zero-point energy": -1.0, "heating to 298 K": -4.2}, "PBE0-D3(BJ)_entropy_at_298_K_J_per_mol_K": 45, "ωB97M-V_Gibbs_energy_at_1_bar_kJ_per_mol": {"298 K": 134, "500 K": 124, "700 K": 113}, "D3(BJ)_dispersion's_part_of_PBE0's_value_kJ_per_mol": 3.6}, "barrier": {"path": "One step, in the reactant's spin, in which one molecule of the co-reactant binds to the centre, and passes a hydrogen to the leaving ligand's donor atom. No other mechanism was searched, and one may be faster. Oxidative addition followed by reductive elimination, a common path on a centre with d electrons to spare, wasn't searched.", "search": "It's the lowest found in 24 tries with the learned potential OrbMol-v2, refined in PBE0-D3(BJ). It was followed downhill to both sides in PBE0-D3(BJ) too.", "check_against_measurements": "This kind of step is unchecked, as the check had no such case. A check on 9 measured activation energies (of β-hydride elimination from alkyls of B, Al and Ga, and of the decay of SiH4, Si2H6 and GeH4) missed its marks, as only 5 gave a saddle in PBE0. With ωB97M-V added for such saddles, 9 of the same cases give one, and ωB97M-V is off by a mean of 10 kJ/mol (6.3%), and most on Si2H6, whose saddle lies under its products. Its changes between like molecules are 83% off, and too few are clear for a verdict.", "notes": ["In enthalpy the saddle lies below the separate products, so parting those takes more than this barrier."], "from_the_separate_reactants_to_the_saddle_without_tunnelling": {"enthalpy_at_298_K_kJ_per_mol": {"ωB97M-V": 124.0, "PBE0-D3(BJ)": 124.8, "r²SCAN-D4": 134.6, "ωB97M(2)": 134.8, "CCSD(T)": 131.0}, "agreement": "The 5 values agree on its sign. They span 11 kJ/mol, or 9% of ωB97M-V's.", "its_parts_kJ_per_mol": {"ωB97M-V electronic energy": 126.1, "spin–orbit shift": 2.5, "PBE0-D3(BJ) zero-point energy": 1.8, "heating to 298 K": -6.4}, "PBE0-D3(BJ)_entropy_at_298_K_J_per_mol_K": -70, "ωB97M-V_Gibbs_energy_at_1_bar_kJ_per_mol": {"298 K": 145, "500 K": 159, "700 K": 174}, "D3(BJ)_dispersion's_part_of_PBE0's_value_kJ_per_mol": -4.5}, "saddle_in_PBE0-D3(BJ)": {"imaginary_wavenumber_cm⁻¹": 468, "breaking": [{"bond": "H–H", "length_Å": 1.942, "order": 0.04}, {"bond": "Ni–I", "length_Å": 2.826, "order": 0.22}], "forming": [{"bond": "I–H", "length_Å": 1.639, "order": 0.91}, {"bond": "Ni–H", "length_Å": 1.529, "order": 0.63}], "moving_hydrogen's_intrinsic_charge_e": 0.1, "centre's_intrinsic_charge_e": 0.91, "atoms_Å": "Ni 0.000 0.000 0.000; I -2.179 1.054 -0.231; I 1.709 -0.029 -2.250; H 1.191 -0.163 0.945; H 2.227 -0.116 -0.698"}}, "rates": {"method": "Transition-state theory for this one path, with no tunnelling or recrossing, for a free precursor molecule in 100 Pa of the co-reactant. It's capped where the step or its reverse would outrun the collisions of hard spheres 5 Å across. Oxidative addition followed by reductive elimination, a common path on a centre with d electrons to spare, wasn't searched. It's the forward rate alone, in the high-pressure limit, so a small molecule at a reactor's pressure can be far slower, and a surface far faster. The rates aren't checked against measurements, and an error of 10 kJ/mol changes one 8-fold at 300 °C. The methods share their entropies, whose error can be tenfold too, and isn't in the spread.", "200 °C": {"log10_of_the_rate_per_s": {"ωB97M-V": -7.4, "PBE0-D3(BJ)": -8.1, "r²SCAN-D4": -9.7, "ωB97M(2)": -9.2, "CCSD(T)": -8.3}, "spread_across_methods_in_powers_of_ten": 2.3, "in_ωB97M-V": {"set_by": "the saddle", "ΔH_kJ_per_mol": 122, "log10_of_the_prefactor_of_exp(−ΔH/RT)_per_s": 6.1}}, "300 °C": {"log10_of_the_rate_per_s": {"ωB97M-V": -4.9, "PBE0-D3(BJ)": -5.1, "r²SCAN-D4": -6.4, "ωB97M(2)": -6.0, "CCSD(T)": -5.6}, "spread_across_methods_in_powers_of_ten": 1.5, "in_ωB97M-V": {"set_by": "the saddle", "ΔH_kJ_per_mol": 121, "log10_of_the_prefactor_of_exp(−ΔH/RT)_per_s": 6.1}}, "400 °C": {"log10_of_the_rate_per_s": {"ωB97M-V": -3.2, "PBE0-D3(BJ)": -3.3, "r²SCAN-D4": -4.1, "ωB97M(2)": -4.1, "CCSD(T)": -3.8}, "spread_across_methods_in_powers_of_ten": 0.9, "in_ωB97M-V": {"set_by": "the saddle", "ΔH_kJ_per_mol": 121, "log10_of_the_prefactor_of_exp(−ΔH/RT)_per_s": 6.2}}}, "species": [{"species": "NiI2", "name": "nickel diiodide", "formula": "I2Ni", "spin": "triplet", "⟨S²⟩_in_ωB97M-V": 2.009, "spins_tried": ["singlet", "triplet"], "electronic_energies_of_other_low_spins_over_this_one_kJ_per_mol": {"broken-symmetry singlet (a mixture of spins, with ⟨S²⟩ = 1.01 in ωB97M-V)": {"ωB97M-V": 63.0, "PBE0-D3(BJ)": 52.5, "r²SCAN-D4": 50.0, "ωB97M(2)": 38.9}}, "starts_relaxed": {"by the learned potential": 14, "by DFT, until clearly higher": 6}, "in_PBE0-D3(BJ)": {"bonds_to_the_centre": [{"ligand": "I", "count": 2, "distances_Å": {"Ni–I": 2.38}, "bond_order": 0.82, "relaxed_force_constant_N_per_m": 181, "ligand's_intrinsic_charge_e": -0.46}], "angles_degrees": {"I–Ni–I": [180]}, "centre's_charge_e": {"intrinsic": 0.92, "Bader": 0.76}, "centre's_intrinsic_spin_population": 1.62, "dipole_moment_D": 0.01, "highest_filled_level_eV": -7.96, "orbital_gap_eV": 3.51, "zero_point_energy_kJ_per_mol": 3.7, "entropy_at_298_K_J_per_mol_K": 319, "strongest_harmonic_infrared_bands_[cm⁻¹,km/mol]": [[355, 88]], "atoms_Å": "Ni 0.000 0.000 0.000; I -2.009 0.479 1.183; I 2.005 -0.486 -1.186"}}, {"species": "H2", "name": "hydrogen", "formula": "H2", "smiles": "[H][H]", "spin": "singlet"}, {"species": "NiHI", "name": "hydridoiodonickel", "formula": "HINi", "spin": "triplet", "⟨S²⟩_in_ωB97M-V": 2.007, "spins_tried": ["singlet", "triplet"], "electronic_energies_of_other_low_spins_over_this_one_kJ_per_mol": {"broken-symmetry singlet (a mixture of spins, with ⟨S²⟩ = 0.74 in ωB97M-V)": {"ωB97M-V": 46.3, "PBE0-D3(BJ)": 46.2, "r²SCAN-D4": 41.5, "ωB97M(2)": 14.5}}, "starts_relaxed": {"by the learned potential": 18, "by DFT, until clearly higher": 6}, "in_PBE0-D3(BJ)": {"bonds_to_the_centre": [{"ligand": "H", "count": 1, "distances_Å": {"Ni–H": 1.508}, "bond_order": 0.72, "relaxed_force_constant_N_per_m": 215, "ligand's_intrinsic_charge_e": -0.37}, {"ligand": "I", "count": 1, "distances_Å": {"Ni–I": 2.42}, "bond_order": 0.71, "relaxed_force_constant_N_per_m": 155, "ligand's_intrinsic_charge_e": -0.55}], "angles_degrees": {"H–Ni–I": [149]}, "centre's_charge_e": {"intrinsic": 0.92, "Bader": 0.75}, "centre's_intrinsic_spin_population": 1.75, "dipole_moment_D": 1.86, "highest_filled_level_eV": -7.71, "orbital_gap_eV": 3.56, "zero_point_energy_kJ_per_mol": 15.0, "entropy_at_298_K_J_per_mol_K": 288, "strongest_harmonic_infrared_bands_[cm⁻¹,km/mol]": [[246, 13], [330, 52], [1929, 293]], "atoms_Å": "Ni 0.000 0.000 0.000; H 1.469 0.292 0.174; I -2.131 0.583 -0.987"}}, {"species": "HI", "name": "hydrogen iodide", "formula": "HI", "smiles": "I", "spin": "singlet"}], "notes_on_the_results": {"doubts": ["The DFT code warned of NiI2 in CCSD(T) (reference not lowest), so that method's value is less sure.", "CCSD(T) is unsure for NiHI, whose T1 diagnostic is 0.044.", "The DFT code warned of NiHI in CCSD(T) (reference not lowest), so that method's value is less sure.", "CCSD(T) is unsure for the saddle, whose T1 diagnostic is 0.045."]}, "run_times": ["search over shapes, conformers and spins, with the learned potential OrbMol-v2, 4 runs (2 to 3 atoms): 10 to 16 s each on 4 vCPUs (AMD EPYC).", "PBE0-D3(BJ) relaxations and vibrations, in the DFT code, 4 runs (2 to 3 atoms): 3 to 3,621 s each on 4 vCPUs (AMD EPYC).", "single points in four functionals, with PBE0's charges and bond orders, in the DFT code, 7 runs (2 to 5 atoms): 8 to 696 s each on 4 vCPUs (AMD EPYC).", "PBE0 single points without and with spin–orbit coupling, in the DFT code, 5 runs (2 to 5 atoms): 3 to 79 s each on 4 vCPUs (AMD EPYC).", "CCSD(T) in a triple-zeta basis, and MP2 in a quadruple-zeta one, in the DFT code, 5 runs (3 to 5 atoms): 147 to 338 s each on 8 vCPUs (AMD EPYC, Intel Xeon).", "CCSD(T) in a triple-zeta basis, and MP2 in a quadruple-zeta one, in the DFT code, 2 runs (2 atoms): 3 s each on 4 vCPUs (AMD EPYC).", "search for the saddle point, with the learned potential OrbMol-v2 (5 atoms): 71 s on 4 vCPUs (AMD EPYC).", "PBE0-D3(BJ) saddle search and vibrations, in the DFT code (5 atoms): 1,385 s on 4 vCPUs (AMD EPYC)."]}